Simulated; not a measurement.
{"formula": "Ca3Ga2P4", "space_group": "C2/c", "property": "electronic permittivity and Born charges", "method": {"name": "HSE06 perturbation theory, with the ions held, on the structure from r²SCAN", "program": "dft", "known_error": "In our tests of HSE06 on 19 crystals without moments, the electronic permittivity was typically 2% from the measured one, and at worst 35% too low."}, "notes": ["Those differ slightly, which adds to the error of any difference between the runs, and can by itself fail a check.", "The indices and the reflectance, at normal incidence, hold well below the gap and above the vibrations, and the polarisability is by Clausius and Mossotti's relation. A single permittivity is a mean over directions, and the single index and the reflectance follow from the mean electronic permittivity. The principal indices are listed lowest first, and the birefringence is their spread.", "Tensors have x along a and y in the plane of a and b, and a Born tensor is that of the atom at its site's listed position, with a row for each direction of the field. An element's sites are numbered in the structure's order.", "The structure's stability wasn't tested in HSE06.", "The remaining notes are on the crystal's structure and ground state.", "The gap in r²SCAN is typically 20 to 30% too narrow, by our tests."], "caution": "Some of these results are doubtful; see the notes after them.", "structure": {"cell": {"a": 12.619, "b": 9.851, "c": 6.454, "beta": 91.02}, "sites": [["Ca", "4e", 0, 0.1004, 0.25], ["Ca", "8f", 0.1215, 0.3728, 0.9759], ["Ga", "8f", 0.2026, 0.1213, 0.5918], ["P", "8f", 0.1141, 0.3279, 0.4785], ["P", "8f", 0.1539, 0.088, 0.9382]], "relaxed_in": "r²SCAN", "starting_structure": "a calculated one from the Materials Project"}, "values": {"electronic_permittivity": 8.19, "refractive_index": 2.86, "principal_refractive_indices": [2.753, 2.886, 2.942], "birefringence": 0.189, "reflectance_below_the_gap": 0.232, "electronic_polarisability_Å3_per_formula_unit": 33.8, "electronic_permittivity_tensor": [[7.79, 0, -0.34], [0, 8.66, 0], [-0.34, 0, 8.12]], "born_charges_e": [{"site": "Ca1", "mean": 2.32, "tensor": [[2.97, 0, 0.1], [0, 1.77, 0], [-0.46, 0, 2.21]]}, {"site": "Ca2", "mean": 2.5, "tensor": [[2.44, 0.27, -0.01], [0.3, 2.87, 0.06], [0.1, 0.22, 2.18]]}, {"site": "Ga", "mean": 2.3, "tensor": [[1.92, 0.15, -0.27], [0.5, 2.75, -0.47], [-0.29, 0.12, 2.23]]}, {"site": "P1", "mean": -3.06, "tensor": [[-3.31, 0.18, -0.08], [-0.05, -3.35, 0.24], [-0.05, 0.17, -2.53]]}, {"site": "P2", "mean": -2.89, "tensor": [[-2.54, 0.14, 0.31], [-0.07, -3.15, 0.15], [0.47, 0.2, -2.98]]}]}, "ground_state": {"method": "r²SCAN", "program": "dft", "energy_above_hull_meV_per_atom": 0, "magnetic_order": "none"}, "notes_on_the_results": {"notes": ["The field's k-mesh was a little too coarse. So HSE06's response is corrected by two thirds of the change that r²SCAN shows from that mesh to a converged one, since HSE06's electronic permittivity changed by about that share in our tests. Uncorrected, the mean electronic permittivity is 7.99.", "Where the gap without exact exchange is narrow or closed, as it is here, HSE06's electronic permittivity can be far off."]}, "run_times": {"this_property": ["HSE06 single point (18 atoms, 24 k-points): 27 s on 16 vCPUs (AMD EPYC).", "HSE06 DFPT permittivity and Born charges with their ground state (18 atoms, 24 k-points): 19 min on 32 vCPUs (AMD EPYC).", "r²SCAN DFPT permittivity and Born charges with their ground state (18 atoms, 24 k-points): 89 s on 16 vCPUs (AMD EPYC).", "r²SCAN DFPT permittivity and Born charges with their ground state (18 atoms, 72 k-points, further k-points of its own for the field's response): 2.0 min on 16 vCPUs (AMD EPYC).", "Together these used 11 vCPU-hours."]}}